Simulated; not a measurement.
{"formula": "Ba2LuBiO6", "space_group": "R-3", "property": "phonon spectrum", "method": {"name": "harmonic phonons by finite displacements in r²SCAN", "program": "The DFT code for the forces and phonopy 4.13 for the interpolation, with our own scripts for the force constants and sums", "known_error": "In our tests of r²SCAN on insulators without moments, the highest optical frequency at Γ, without any longitudinal shift, was typically 1.3% from the measured one (91 crystals) and the entropy at 298 K 1.2% (62), with nine in ten within about 6 and 4%, but one soft polar mode was 30% too low."}, "notes": ["The force constants are from frozen waves at 4 distinct wavevectors, on a superlattice that is at least 12 Å across.", "The LO–TO splitting is from Born charges and ε∞ found by perturbation theory with r²SCAN.", "The sums over the modes are given whether or not the crystal survives to each temperature, and leave out anharmonicity and thermal expansion.", "An instability between the calculated wavevectors could be missed, as could a weak one to a uniform strain.", "The Debye temperature is that of a Debye spectrum with the same mean frequency, and can lie far from the usual one, which rests on the sound waves.", "Wavevectors q are in the reciprocal axes of the conventional cell.", "The vibrations are calculated without spin–orbit coupling, which can shift them with such heavy atoms.", "The remaining notes are on the crystal's structure and ground state.", "The gap in r²SCAN is typically 20 to 30% too narrow, by our tests."], "caution": "Some of these results are doubtful; see the notes after them.", "structure": {"cell": {"a": 6.038, "c": 14.723}, "sites": [["Ba", "6c", 0, 0, 0.2502], ["Lu", "3a", 0, 0, 0], ["Bi", "3b", 0, 0, 0.5], ["O", "18f", 0.007, 0.4683, 0.2486]], "relaxed_in": "r²SCAN", "starting_structure": "a calculated one from the Materials Project"}, "values": {"has_imaginary_modes": false, "highest_frequency_cm-1": 689, "optical_frequencies_at_gamma_cm-1": [20, 20, 94, 95, 106, 106, 108, 108, 124, 172, 173, 173, 199, 199, 234, 240, 250, 250, 322, 335, 335, 536, 536, 549, 555, 555, 687], "frequencies_at_zone_boundary_cm-1": {"q = (0, 1/2, 1)": [61, 74, 78, 82, 85, 92, 93, 94, 111, 133, 159, 161, 174, 204, 220, 223, 226, 248, 270, 280, 282, 293, 378, 380, 538, 550, 550, 553, 651, 689], "q = (1/2, 0, 1/2)": [68, 72, 77, 80, 83, 89, 112, 119, 131, 134, 146, 155, 158, 171, 174, 186, 227, 246, 273, 287, 292, 305, 372, 374, 508, 512, 564, 567, 656, 687], "q = (0, 0, 3/2)": [80, 80, 82, 82, 84, 87, 128, 128, 131, 131, 152, 154, 170, 170, 171, 207, 224, 224, 289, 289, 303, 303, 357, 359, 512, 512, 567, 567, 655, 686]}, "dispersion_cm-1": {"(ζ, 0, 0)": {"ζ = 0": [0, 0, 0, 20, 20, 94, 95, 106, 106, 108, 122, 124, 172, 173, 195, 199, 201, 234, 240, 250, 322, 335, 335, 367, 536, 536, 549, 555, 647, 687], "ζ = 3/4*": [68, 69, 79, 87, 91, 96, 99, 123, 131, 133, 137, 153, 165, 173, 186, 207, 239, 248, 257, 267, 302, 316, 361, 370, 513, 535, 546, 573, 654, 687], "ζ = 3/2": [61, 74, 78, 82, 85, 92, 93, 94, 111, 133, 159, 161, 174, 204, 220, 223, 226, 248, 270, 280, 282, 293, 378, 380, 538, 550, 550, 553, 651, 689]}, "(ζ, ζ, 0)": {"ζ = 0": [0, 0, 0, 20, 20, 94, 95, 106, 106, 108, 122, 124, 172, 173, 195, 199, 201, 234, 240, 250, 322, 335, 335, 367, 536, 536, 549, 555, 647, 687], "ζ = 1/3*": [69, 73, 77, 80, 85, 90, 103, 114, 131, 141, 152, 160, 162, 163, 207, 212, 238, 260, 269, 271, 289, 299, 375, 377, 516, 542, 548, 565, 657, 688], "ζ = 1/2": [61, 74, 78, 82, 85, 92, 93, 94, 111, 133, 159, 161, 174, 204, 220, 223, 226, 248, 270, 280, 282, 293, 378, 380, 538, 550, 550, 553, 651, 689]}, "(0, 0, ζ)": {"ζ = 0": [0, 0, 0, 20, 20, 94, 106, 106, 108, 108, 118, 124, 173, 173, 196, 199, 199, 236, 250, 250, 322, 335, 335, 347, 536, 536, 555, 555, 644, 687], "ζ = 3/4*": [50, 50, 85, 85, 86, 88, 107, 108, 108, 117, 117, 144, 171, 171, 186, 216, 216, 225, 259, 259, 327, 327, 338, 356, 522, 522, 564, 564, 649, 688], "ζ = 3/2": [80, 80, 82, 82, 84, 87, 128, 128, 131, 131, 152, 154, 170, 170, 171, 207, 224, 224, 289, 289, 303, 303, 357, 359, 512, 512, 567, 567, 655, 686]}}, "density_of_states": {"bin_width_cm-1": 40, "percent_of_modes": [0, 9, 18, 12, 10, 7, 9, 7, 2, 6, 0, 0, 2, 8, 3, 0, 3, 3]}, "mean_frequency_cm-1": 261, "mean_frequency_by_element_cm-1": {"Ba": 96, "Lu": 144, "Bi": 171, "O": 351}, "debye_temperature_of_the_mean_frequency_K": 501, "widest_gap_cm-1": 128, "branch_groups": [{"branches": 24, "range_cm-1": [0, 380], "kinetic_energy_percent": {"O": 51, "Ba": 25, "Lu": 12, "Bi": 12}}, {"branches": 4, "range_cm-1": [508, 573], "kinetic_energy_percent": {"O": 98}}, {"branches": 1, "range_cm-1": [644, 657], "kinetic_energy_percent": {"O": 98}}, {"branches": 1, "range_cm-1": [686, 689], "kinetic_energy_percent": {"O": 98}}], "zero_point_energy_meV_per_atom": 48.6, "vibrational_free_energy_meV_per_atom": {"50 K": 48, "100 K": 45, "200 K": 30, "298 K": 6, "600 K": -108, "1000 K": -316}, "vibrational_entropy_J_per_K_mol_atoms": {"50 K": 2.9, "100 K": 9.0, "200 K": 19.7, "298 K": 27.6, "600 K": 43.5, "1000 K": 55.9}, "isochoric_heat_capacity_J_per_K_mol_atoms": {"50 K": 5.8, "100 K": 12.2, "200 K": 18.4, "298 K": 21.2, "600 K": 23.8, "1000 K": 24.5}, "isochoric_specific_heat_at_298_K_J_per_g_K": 0.281, "mean_on_site_force_constant_N_per_m": {"Ba": 88, "Lu": 255, "Bi": 490, "O": 147}, "rms_displacement_along_one_axis_at_298_K_Å": null, "rms_displacement_along_one_axis_at_0_K_Å": null, "rms_displacement_by_axis_at_298_K_Å": null}, "ground_state": {"method": "r²SCAN", "program": "dft", "energy_above_hull_meV_per_atom": 0, "magnetic_order": "none"}, "notes_on_the_results": {"notes": ["No mode is imaginary at the wavevectors that were calculated. Between them the interpolation dips to 9i cm⁻¹ in a few modes, which is probably its own error.", "The optical frequencies at Γ are without the shift of the longitudinal modes, which takes none above the highest.", "The zone's boundary is listed only where a wave doubles the cell. The softest mode there has 54% of its kinetic energy on Ba and 46% on O. O moves furthest.", "The displacements are unsettled and may be far off, and the sums at 50 to 200 K are less sure than the rest, since they rest on the longest waves, which the interpolation makes too soft.", "The dispersion's lines are in the reciprocal axes of the conventional cell, and run from Γ up to the wave that doubles the primitive cell. A point with * is interpolated, which is least sure for the lowest branches, and can make a real mode imaginary. At ζ = 0 the longitudinal modes have their shift for that direction. Here the interpolation may well make the lowest modes too soft."]}, "run_times": {"this_property": ["r²SCAN single point (10 atoms, 6×6×6 k-mesh): 17 s on 4 vCPUs (AMD EPYC).", "r²SCAN single point, 50 runs: from 11 s (10 atoms, 6×6×6 k-mesh) to 40 s (20 atoms, 108 k-points) on 16 vCPUs (AMD EPYC), summing to 17 min.", "r²SCAN DFPT permittivity and Born charges with their ground state (10 atoms, 98 k-points, further k-points of its own for the field's response): 14 s on 16 vCPUs (AMD EPYC).", "phonopy, phonon spectrum and thermal properties from given force constants (10 atoms): 2 s on 4 vCPUs (AMD EPYC).", "phonopy, phonon density of states from given force constants (10 atoms): 2 s on 4 vCPUs (AMD EPYC).", "phonopy, phonon dispersion from given force constants (10 atoms): 1 s on 4 vCPUs (AMD EPYC).", "Together these used 4.7 vCPU-hours."]}}